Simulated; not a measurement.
{"formula": "NaPaOS2", "space_group": "Cmcm", "property": "spin–orbit splittings at the band edges", "method": {"name": "r²SCAN with spin–orbit coupling", "program": "dft", "known_error": "In our tests on 11 semiconductors with no atom heavier than tellurium, r²SCAN's split-off energies were typically 5% under the measured ones (in Carrier and Wei, arXiv:cond-mat/0403409), while its gaps are usually too narrow, and its spin splittings have had only one test against measurement (Sakano et al., arXiv:1205.3005)."}, "notes": ["The bands, and so the gap, were made self-consistent with spin–orbit coupling, with no atom moved.", "The crystal has an inversion, which with time reversal keeps every level twofold, so no band's spins are split.", "Coordinates of k are in the reciprocal axes of the conventional cell.", "The remaining notes are on the crystal's structure and ground state.", "Few compounds of Pa have been made, so a missing competing phase is likelier than usual.", "The gap in r²SCAN is typically 20 to 30% too narrow, by our tests."], "structure": {"cell": {"a": 3.663, "b": 13.19, "c": 8.266}, "sites": [["Na", "4a", 0, 0, 0], ["Pa", "4c", 0, 0.2692, 0.25], ["O", "4c", 0, 0.8535, 0.25], ["S", "8f", 0, 0.3498, 0.5636]], "relaxed_in": "r²SCAN", "starting_structure": "a calculated one from the Alexandria database"}, "values": {"r²SCAN_gap_without_the_coupling_eV": 1.23, "r²SCAN_gap_with_the_coupling_eV": 1.17, "valence_top_at": "zone-boundary point k = (0, 1, 0)", "conduction_bottom_at": "near k = (0.44, 0.98, 0)", "valence_spin_splitting_meV": 0, "valence_spin_splitting_coefficient_α_eV_Å": 0, "conduction_spin_splitting_meV": 0, "conduction_spin_splitting_coefficient_α_eV_Å": 0}, "ground_state": {"method": "r²SCAN", "program": "dft", "energy_above_hull_meV_per_atom": 28, "magnetic_order": "none"}, "notes_on_the_results": {"notes": ["Without the coupling, neither edge is a threefold level that lies clear of the other bands, so no split-off energy is given."]}, "run_times": {"this_property": ["r²SCAN+SOC single point with band energies (10 atoms, 60 k-points, with a search for the band edges over many further k-points): 10 s on 16 vCPUs (Intel Xeon)."]}}